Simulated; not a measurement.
{"formula": "Cs2Rb2RhO4", "space_group": "C2/m", "property": "relaxed structure and formation energy", "method": {"name": "r²SCAN", "program": "dft", "known_error": "On oxides and halides in our tests, it missed measured formation enthalpies by 0.07 eV per atom and volumes by 1% on average. Its competing phases and elements may have used any of our builds. Put on one zero, their energies agreed within 0.13 meV per atom in nine of ten, but about one magnetic run in fifty ended in another state."}, "notes": ["A learned potential took the relaxation's first steps, and DFT finished it. No distortion of lower symmetry was looked for, except any that an order of spins or orbitals brings, so the crystal may be unstable against one.", "The hull is built from a list of measured and predicted phases of these elements, in the same method. Most of those were relaxed by a learned potential and then loosely by DFT, which in a few left the potential's cell as it was.", "In our tests the cohesive energies of 22 transition metals missed by 0.4 eV per atom on average, and a compound carries its elements' errors in proportion.", "The formation energy is relative to bcc Cs, bcc Rb, fcc Rh and O₂ molecules.", "Our list of phases has no other structure of this formula, so none was compared.", "Its gap is called direct or indirect in the zone of the magnetic cell, which is twice as large as the crystal's primitive cell and folds its bands.", "The calculation leaves out spin–orbit coupling, which is strong on Rh, and can change or remove the moments, and with them the order and any gap.", "r²SCAN can choose the wrong magnetic order, or give one to a crystal that really has none."], "caution": "Some of these results are doubtful; see the notes after them.", "values": {"formation_energy_eV_per_atom": -1.27, "energy_above_hull_meV_per_atom": 3, "cohesive_energy_eV_per_atom": 3.46, "band_gap_eV": 1.15, "gap_is_direct": true, "least_direct_gap_eV": 1.15, "density_g_per_cm3": 4.85, "volume_Å3_per_atom": 22.96, "magnetic_order": "antiferromagnetic", "kind_of_order_is_decided_in_this_method": true, "net_moment_μB_per_formula_unit": 0.0, "dimensions_of_bonding": 3, "is_polar": false, "nearest_neighbours_Å": {"Rh–O": 1.92, "Rb–O": 2.88, "Cs–O": 2.94}, "neighbours": {"Cs": "6 O (2 at 2.94, 2 at 2.95 and 2 at 3.76 Å), 1 Rb at 3.59 Å, 1 Cs at 3.61 Å and 1 Rh at 3.66 Å [2 more O at 4.47 Å]", "Rb": "6 O (2 at 2.88, 2 at 2.92 and 2 at 3.09 Å)", "Rh": "4 O at 1.92 Å [RhO₄ square]", "O": "1 Rh at 1.92 Å, 3 Rb (1 at 2.88, 1 at 2.92 and 1 at 3.09 Å) and 3 Cs (1 at 2.94, 1 at 2.95 and 1 at 3.76 Å)"}, "shortest_distances_of_other_pairs_Å": {"Rb–Rb": 3.34, "Rb–Rh": 3.52}, "lowest_mixture_of_other_formulas": [{"formula": "Cs4RhO4", "space_group": "C2/m", "share_of_atoms": 0.5, "formation_energy_eV_per_atom": -1.277, "structure_is_by_analogy": true}, {"formula": "Rb4RhO4", "space_group": "I4/m", "share_of_atoms": 0.5, "formation_energy_eV_per_atom": -1.27, "structure_is_from": "Alexandria"}], "energy_above_that_mixture_meV_per_atom": 3}, "structure": {"cell": {"a": 9.718, "b": 6.6, "c": 6.653, "beta": 104.42}, "sites": [["Cs", "4i", 0.1915, 0, 0.5905], ["Rb", "4i", 0.374, 0, 0.1306], ["Rh", "2a", 0, 0, 0], ["O", "8j", 0.0992, 0.2049, 0.1842]], "relaxed_in": "r²SCAN", "before_relaxation": {"source": "a calculated one, made by putting other elements into a structure from the Materials Project or the Crystallography Open Database and relaxing it with the learned potential PET-OMat", "space_group": "C2/m", "cell": {"a": 10.035, "b": 6.636, "c": 6.768, "beta": 106.02}, "sites": [["Cs", "4i", 0.1899, 0, 0.5852], ["Rb", "4i", 0.3746, 0, 0.1278], ["Rh", "2a", 0, 0, 0], ["O", "8j", 0.1003, 0.2058, 0.1847]]}}, "notes_on_the_results": {"notes": ["Without a U, the gap in r²SCAN of a compound with moments on an open d shell can be several times too narrow."]}, "run_times": {"relaxation_and_ground_state": ["The learned potential PET-MAD, first guess at the structure, which DFT may not use (9 atoms): 14 s on 4 vCPUs (AMD EPYC).", "r²SCAN single point, 11 runs: from 9 s (9 atoms, 30 k-points, spin-polarised, light settings) to 21 s (18 atoms, 16 k-points, spin-polarised, light settings) on 4 vCPUs (Intel Xeon), summing to 2.5 min.", "r²SCAN single point, 2 runs (spin-polarised): 16 s (18 atoms, 96 k-points) and 17 s (9 atoms, 192 k-points) on 16 vCPUs (Intel Xeon).", "r²SCAN relaxation (9 atoms, 48 k-points, spin-polarised, 5 steps): 10 s on 16 vCPUs (Intel Xeon).", "r²SCAN single point with band energies, 2 runs (18 atoms, 96 k-points, spin-polarised): 45 s (bands at 39 k-points) and 64 s (bands at 84 k-points) on 16 vCPUs (Intel Xeon).", "Together these used 52 vCPU-minutes."]}}